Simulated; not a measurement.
{"material": "amorphous Nb₆₃Ti₃₇ oxide", "nominal_atomic_percent": {"Nb": 19.0, "O": 69.83, "Ti": 11.16}, "how_its_cells_were_made": "The learned potential PET-MAD-S 1.6 cooled 6 melts of about 98 atoms (starting temperature 3300 to 3600 K) at 73 to 80 K/ps, with its pressure corrected to DFT's, to 45% of their starting temperature, and then to 300 K in a few ps. VASP, in r²SCAN+rVV10 without spin, then relaxed each glass's atoms and volume at 0 K. Springs kept the hot anions from pairing. So fast a quench leaves more disorder than a real glass has, and the composition may really crystallise or unmix.", "cell": "Number 6 of 6. One cell's values scatter about the glass's.", "atoms_in_the_cell": {"Nb": 18, "O": 67, "Ti": 11}, "structure": {"method": "A learned potential's quench, last relaxed in r²SCAN+rVV10 by our DFT code.", "cubic_cell_side_angstrom": 10.774, "positions_angstrom": {"Nb": [[0.31, 4.68, 10.5], [4.12, 3.13, 1.43], [9.0, 7.35, 4.08], [3.92, 9.18, 7.97], [7.24, 4.51, 0.18], [6.08, 6.07, 3.55], [9.57, 6.86, 6.99], [6.13, 0.38, 6.64], [2.57, 3.35, 4.66], [8.83, 3.48, 3.44], [9.53, 7.49, 10.37], [3.89, 1.36, 9.59], [4.75, 6.75, 0.82], [5.56, 8.99, 4.41], [10.21, 10.75, 3.52], [10.71, 2.3, 6.24], [0.76, 9.98, 6.49], [5.89, 3.41, 5.59]], "O": [[1.49, 0.41, 10.15], [4.73, 7.26, 2.68], [10.68, 8.56, 7.2], [1.09, 9.86, 4.61], [0.32, 6.47, 9.38], [1.71, 7.53, 3.12], [10.38, 4.51, 3.49], [4.49, 0.28, 7.82], [5.21, 4.54, 4.04], [2.46, 6.05, 7.4], [7.23, 8.13, 3.31], [1.29, 1.97, 4.76], [5.53, 8.45, 0.44], [2.57, 9.47, 6.68], [5.85, 5.89, 10.23], [0.23, 8.67, 0.03], [9.66, 1.81, 3.25], [7.25, 0.08, 8.16], [7.31, 4.86, 8.94], [6.56, 5.79, 1.66], [5.94, 3.33, 0.76], [2.09, 4.98, 4.01], [4.42, 4.62, 8.47], [2.98, 9.4, 1.4], [2.18, 8.55, 8.96], [8.78, 7.68, 8.74], [9.32, 0.47, 9.88], [9.9, 2.55, 8.06], [4.39, 1.07, 0.85], [0.79, 10.37, 2.31], [7.91, 5.58, 3.99], [3.16, 6.86, 10.63], [5.61, 1.83, 9.42], [7.08, 2.44, 6.97], [8.75, 10.36, 2.28], [3.43, 2.59, 3.15], [2.88, 2.34, 8.31], [1.32, 3.69, 6.5], [7.99, 2.81, 9.78], [4.77, 7.51, 8.24], [10.13, 0.52, 5.57], [5.21, 9.35, 6.41], [3.75, 9.43, 4.13], [6.79, 10.7, 0.33], [1.05, 5.23, 1.3], [1.85, 4.62, 9.38], [9.34, 3.26, 5.6], [9.47, 9.13, 4.33], [3.83, 3.75, 6.04], [9.96, 6.95, 2.56], [7.14, 2.96, 4.25], [8.13, 7.36, 6.08], [6.34, 4.93, 6.64], [5.6, 7.22, 5.05], [6.84, 10.37, 5.07], [5.12, 1.65, 5.63], [3.87, 10.07, 9.86], [9.25, 5.53, 10.73], [8.2, 8.13, 0.68], [10.43, 6.64, 5.24], [3.05, 2.85, 10.76], [0.01, 2.87, 10.54], [0.71, 0.73, 7.65], [8.34, 3.8, 1.68], [9.37, 5.1, 7.54], [5.72, 9.99, 2.58], [3.99, 4.94, 1.5]], "Ti": [[7.39, 9.44, 1.68], [10.74, 1.34, 9.43], [1.84, 9.49, 10.6], [2.75, 4.09, 7.7], [2.16, 9.21, 3.19], [2.15, 6.62, 9.02], [8.26, 3.58, 7.92], [7.43, 0.98, 9.75], [4.72, 10.07, 1.01], [5.68, 5.76, 8.26], [0.75, 5.89, 3.03]]}}, "density": {"method": "The volume that VASP's r²SCAN+rVV10 gave after the learned potential's quench.", "known_error": "It was 4% from the measured density (root mean square) in 45 oxide glasses and dense films.", "g_per_cm3": 4.34}, "thermal_conductivity": {"method": "Calculated by the harmonic theory of Allen and Feldman, in r²SCAN+rVV10 without spin, by our plane-wave PAW DFT code. That relaxed the cell's atoms again at its volume, to 0.003 eV/Å, and found its force constants by perturbation theory, at 500 eV and Γ. They were interpolated to 4×4×4 wavevectors, with the long-ranged forces of the Born charges. A mode's diffusivity sums its couplings to the others by the heat flux, and we gave that sum's delta function a Gaussian's standard deviation of 1.2 meV, which is four spacings of the lower half of the modes. The modes have Bose–Einstein statistics, and the structure is frozen at every temperature. Anharmonicity, the long free paths of sound waves, any electrons' heat and a film's interfaces are left out.", "known_error": "It usually reads low, and it failed its check on films. For about 55 bulk oxide glasses at room temperature, it gave a median 0.8 of the measured value, and 0.65 to 1.1 for eight in ten. About a quarter of those were measured as diffusivities, which we multiplied by our own heat capacities. For 19 oxide and nitride films the median was 0.8 too, but that range was 0.5 to 1.6, and it predicted the changes between one laboratory's films no better than assuming none. In–Zn and In–Ga–Zn oxides read 0.45 to 0.75, and no oxide of Hf or Zr could be checked. Other temperatures are nearly unchecked, and the cold values can be much lower still, as Si₃N₄'s was at 100 K.", "cautions": ["Some of these results are doubtful; see the notes after them."], "at_300_k_w_per_m_k": 0.951, "along_x_y_and_z_at_300_k_w_per_m_k": [0.937, 0.999, 0.918], "by_temperature_w_per_m_k": {"100 K": 0.461, "150 K": 0.646, "200 K": 0.781, "250 K": 0.879, "300 K": 0.951, "400 K": 1.04, "500 K": 1.1, "600 K": 1.13}, "notes_on_the_results": {"cautions": ["In this cell, some interpolated modes away from Γ are imaginary, and are left out."]}}, "dielectric_response": {"method": "Perturbation theory in r²SCAN+rVV10 by our DFT code, on a shifted 2×2×2 mesh, with the ions' part from the harmonic modes at Γ. One soft mode can dominate that part in a cell.", "known_error": "These weren't themselves checked against measurements. In 356 oxide cells both constants were a median 2% above those of a method in VASP, whose static constant erred by about 25% against measured oxides. That one was 1.6 to 1.8 times too high for five of nine films with much La or Zr, and only 0.4 to 0.6 of the four highest measured constants, those of Nb₂O₅, SrTa₂O₆, LaLuO₃ and a bismuth borate.", "electronic_dielectric_constant": 5.04, "static_dielectric_constant": 29.2, "mean_born_charges_e": {"Nb": 6.25, "O": -2.59, "Ti": 5.55}}, "run_times": ["r²SCAN+rVV10 relaxation, perturbation theory with a field and Allen–Feldman sums in our DFT code (96 atoms): 466 s on 16 vCPUs (AMD EPYC)."]}